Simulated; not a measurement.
{"formula": "Ba2Sn3S8", "space_group": "C2/m", "property": "Mössbauer parameters", "of": {"nucleus": "119Sn"}, "method": {"name": "r²SCAN+rVV10", "program": "dft", "known_error": "In our tests its isomer shifts missed 27 measured ones by 0.12 mm/s on average, and its splittings were typically a quarter off, and too large for tin(II)."}, "notes": ["The parameters are for atoms at rest. Velocities are for the γ ray of 23.87 keV. The splitting has the sign of eQVzz, for the excited level's tabulated quadrupole moment Q of −132 mb (Stone, IAEA, INDC(NDS)-0833, 2021). A site's number counts its element's sites in the structure's order.", "The isomer shift is against CaSnO₃ or SnO₂, from the density at the nucleus by a straight line that is fitted to the measured shifts of 27 sites. How well it ranks similar crystals hasn't been tested.", "Spin–orbit coupling is left out, which can move the gradients at and beside Sn. In our tests it moved some heavy elements' by next to nothing, and Bi's in Bi₂Se₃ by over half.", "The remaining notes are on the crystal's structure and ground state.", "The gap in r²SCAN+rVV10 is typically 20 to 30% too narrow, by our tests."], "structure": {"cell": {"a": 14.926, "b": 7.628, "c": 6.589, "beta": 108.4}, "sites": [["Ba", "4i", 0.2679, 0, 0.8303], ["Sn", "2a", 0, 0, 0], ["Sn", "4h", 0, 0.2596, 0.5], ["S", "4i", 0.1004, 0, 0.4006], ["S", "4i", 0.386, 0, 0.5208], ["S", "8j", 0.0977, 0.2309, 0.8912]], "relaxed_in": "r²SCAN+rVV10", "starting_structure": "a calculated one from the Alexandria database"}, "values": {"sites": {"Sn1": {"isomer_shift_mm_per_s": 1.07, "quadrupole_splitting_mm_per_s": -0.63, "Vzz_1e21_V_per_m2": 7.62, "asymmetry": 0.09, "Vzz_axis": "towards a neighbouring S"}, "Sn2": {"isomer_shift_mm_per_s": 1.08, "quadrupole_splitting_mm_per_s": 0.34, "Vzz_1e21_V_per_m2": -3.95, "asymmetry": 0.43, "Vzz_axis": "towards a neighbouring S"}}, "mean_isomer_shift_mm_per_s": 1.08}, "ground_state": {"method": "r²SCAN+rVV10", "program": "dft", "energy_above_hull_meV_per_atom": 75, "magnetic_order": "none"}, "notes_on_the_results": {"notes": ["By Löwdin's projections, Sn1's valence shell holds 1.14 s and 1.98 p electrons, of which the p orbital along the axis of Vzz holds 0.64 electrons, and the two across it 0.67 each on average; Sn2's valence shell holds 1.16 s and 1.95 p electrons, of which the p orbital along the axis of Vzz holds 0.66 electrons, and the two across it 0.64 each on average. These counts move charge from anions to cations, so they compare only between sites with like neighbours, and to about 0.03 electron. In our tests an imbalance of under 0.2 electron followed the gradient poorly. In a few test crystals an s electron was worth about +3.6 mm/s of shift, and a p electron −0.4."]}, "run_times": {"this_property": ["r²SCAN+rVV10 single point with electric field gradients (13 atoms, 120 k-points): 13 s on 16 vCPUs (AMD EPYC).", "r²SCAN+rVV10 single point (13 atoms, 120 k-points): 13 s on 16 vCPUs (AMD EPYC).", "Together these used 6.9 vCPU-minutes."]}}